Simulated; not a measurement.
{"formula": "Sr2BiSb2", "space_group": "Immm", "property": "optical response and colour of a metal", "method": {"name": "r²SCAN+rVV10", "program": "dft", "known_error": "In our tests on 21 metals, its reflectance near 633 nm missed the measured one by 4 percentage points in the median, but by 19 to 28 in copper, TiN and AuAl₂, and in an earlier test by 38 in VN."}, "notes": ["The spectrum is that of independent particles, without local fields or spin–orbit coupling. The free electrons' damping isn't calculated, but taken as 0.1 eV. The transitions between bands are smeared by 0.1 eV, and their lifetimes, which would smooth peaks and dips, are left out.", "The lowest plasmon is taken as the first energy at which ε₁ rises through zero with an ε₂ under 2, or under 5 if that zero is sharp. The strongest peak of energy loss can lie far higher. Over 8 eV ε₁ often grazes zero, so the plasmon can be many eV wide, and another zero could have counted. Its energy hasn't been tested against measurement."], "values": {"unscreened_plasma_energy_of_free_electrons_eV": 4.36, "least_unscreened_plasma_energy_over_polarisations_eV": 1.14, "polarisation_of_plasmon_and_onset": "along b", "lowest_plasmon_eV": 11.47, "interband_onset_eV": null, "reflectance_percent": {"450 nm": 50, "550 nm": 49, "633 nm": 48, "650 nm": 47}, "permittivity_at_633_nm": {"ε1": 3.2, "ε2": 12}, "interband_ε2": {"0.5 eV": 7.2, "0.75 eV": 5.0, "1 eV": 7.3, "1.25 eV": 8.7, "1.5 eV": 11, "2 eV": 12, "3 eV": 13, "5 eV": 7.3}, "colour_CIELAB": {"L*": 75, "a*": 0, "b*": -1, "C*": 1}, "sunlight_absorbed_by_an_opaque_piece_percent": 53, "daylight_through_a_10_nm_film_percent": 32, "width_of_hyperbolic_range_eV": 0.51, "absorption_of_a_small_sphere_in_water_um2_per_um3": {"400 to 700 nm": 11, "700 to 1350 nm": 3.9}, "mean_interband_ε2_from_800_to_2500_nm": 7.6}, "structure": {"cell": {"a": 4.548, "b": 7.707, "c": 9.464}, "sites": [["Sr", "4i", 0, 0, 0.2787], ["Bi", "2b", 0, 0.5, 0.5], ["Sb", "4g", 0, 0.3, 0]], "relaxed_in": "r²SCAN+rVV10", "starting_structure": "a guess, made by putting other elements into another crystal's structure, and relaxing or resizing it with learned potentials"}, "ground_state": {"method": "r²SCAN+rVV10", "program": "dft", "energy_above_hull_meV_per_atom": 4, "magnetic_order": "none"}, "notes_on_the_results": {"notes": ["A reflectance is a flat surface's at normal incidence, and the colour is that of its mirror reflection in daylight. They and ε are means over polarisations. The film is free-standing, and the sunlight is AM1.5G. The sphere is far smaller than the wavelength, and a value for a range is a mean over photon energy.", "The crystal is so anisotropic that the film is calculated from the whole tensor of ε, and not from its mean. The film's value is the daylight that passes through flat grains which are much wider than the wavelength, averaged over all their orientations, for unpolarised light that falls face on. A single crystal 10 nm thick would pass 20 to 41%, depending on its orientation. A film whose grains are far smaller than its thickness would pass 30%, by Bruggeman's effective medium. We haven't tested either model of the grains against a measured film, and grains of a size between them can give a value outside both.", "The free electrons' plasma energy is 4.36 eV (3.3 along a, 6.7 along b and 1.1 along c). The plasmon is given for light polarised along b, where the crystal conducts best. That polarisation's ε₁ first rises through zero at 1.39 eV, but with an ε₂ of 16 that is too damped to count as a plasmon. The lowest zero that is sharp, or has little loss, is the plasmon at 11.47 eV.", "Up to 8 eV, the mean ε₂ of the transitions between bands has local peaks of 16 at 1.7 eV and 15 at 2.8 eV. For light polarised along b, the ε₂ of the transitions between bands is already over 1 at 0.3 eV, the lowest energy that is looked at, so no onset is given. A clear window, in which it stays under 1 just above the plasmon, is looked for only where the plasmon lies under 5 eV.", "At 633 nm, by axis, ε is 15 + 12i along a, −17 + 22i along b and 11 + 2.6i along c. Depending on the polarisation, it reflects 42% along a, 72% along b and 30% along c, a contrast of 42 points.", "Between 0.5 and 5 eV, a small sphere of it in water absorbs with its most prominent peak at 1.34 eV, where its cross-section for each volume is 5.4 μm² per μm³ and ε is −3.1 + 15i for the polarisation that absorbs most. By 5 eV that cross-section has risen further, to 74. The sphere's plasmon needs ε₁ near −3.5 and a small ε₂.", "From 0.63 eV to 1.14 eV the crystal is hyperbolic: ε₁ is negative for one polarisation and positive for another, and in both larger in size than ε₂. The loss matters least at 0.79 eV, where ε is 4.0 + 6.1i along a, −53 + 19i along b and 5.0 + 1.8i along c. Its lower end is set by the positive ε₁, and just beyond it ε is 2.5 + 2.9i along c. Its upper end is set by the negative ε₁, and just beyond it ε is −15 + 15i along b."]}, "run_times": {"this_property": ["r²SCAN+rVV10 single point with independent-particle optics (5 atoms, 360 k-points, 55 empty bands): 7.0 min on 4 vCPUs (AMD EPYC)."]}}